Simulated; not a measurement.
{"formula": "Hf2FeCoRh2Al2", "space_group": "P-4m2", "property": "magnetocrystalline anisotropy and orbital moments", "method": {"name": "r²SCAN with spin–orbit coupling, in the projected form, by second variation, summed by tetrahedra", "program": "dft", "known_error": "On 20 ferromagnetic metals in our tests, given their measured structures and orders, it had the measured easy direction for 16 and the anisotropy constant within a factor of two for 10, but another order can reverse its sign. r²SCAN has no unique form for spins that can tilt. On 60 random magnets with small cells, in the DFT code but with smearing, older PAW data and coarser k-meshes, the spin–orbit part in its multicollinear form, which we trust less, differed from the projected form's by a median of 21%, and had the other sign for 6. In the projected form, second variation came within 10% of self-consistent runs for 56 of the 58 of those that had both."}, "notes": ["In the calculated order, spins are opposed in all of the Co–Co pairs at 4.34 Å and in none at 6.14 Å. The real crystal's pattern can be another.", "With so heavy an element, second variation can be a third off a self-consistent result.", "The anisotropy is for 0 K, and includes the dipolar energy. We haven't tested the orbital moments against measurements.", "An element's sites are numbered as they come in the structure.", "The remaining notes are on the crystal's structure and ground state.", "r²SCAN puts the magnetic metals Cr, Fe and Co too low in energy beside many of their compounds, so one that has been made can seem unstable, most of all where that element is among its competing phases.", "r²SCAN can give a metal moments that are too large, or that the real one lacks, and can choose the wrong order."], "values": {"anisotropy_constant_MJ_per_m3": 0.56, "anisotropy_energy_meV_per_magnetic_atom": 0.4, "easy_axis": "c", "direction_is_clear_of_the_k_point_error": true, "orbital_moments_μB": {"spins along c": {"Co": 0.049, "Rh1": 0.002}, "spins along a": {"Co": 0.05, "Rh1": 0.009}}}, "structure": {"cell": {"a": 4.343, "c": 6.15}, "sites": [["Hf", "2g", 0, 0.5, 0.2492], ["Fe", "1a", 0, 0, 0], ["Co", "1c", 0.5, 0.5, 0.5], ["Rh", "1b", 0.5, 0.5, 0], ["Rh", "1d", 0, 0, 0.5], ["Al", "2g", 0, 0.5, 0.7501]], "relaxed_in": "r²SCAN", "starting_structure": "a calculated one from the Open Quantum Materials Database"}, "ground_state": {"method": "r²SCAN", "program": "dft", "energy_above_hull_meV_per_atom": 31, "magnetic_order": "antiferromagnetic"}, "notes_on_the_results": {"notes": ["Spin–orbit coupling is added to the collinear state by second variation. In r²SCAN the spin moments within atomic spheres are Co ±1.36, Rh1 ±0.11 μB.", "The easy axis is c. Spins at right angles to it, along a, cost 0.40 meV per magnetic atom more, so K = 0.56 MJ/m³, to within about 0.07 from the k-points and how they are summed.", "In meV per magnetic atom, the energy along a less that along c is made of +0.388 from spin–orbit coupling in second variation with smearing, +0.011 from removing the smearing and +0.003 from the dipolar fields between the atoms (without a sample's shape). Half the change in each element's spin–orbit energy is Hf +0.118, Fe +0.023, Co +0.033, Rh +0.175, Al −0.004. That splits what two elements cause together equally between them, and would add up to the first part if second order were exact.", "Orbital moments are means over a site's atoms, projected on orthogonalised (Löwdin) atomic orbitals, in second variation, and positive where parallel to the atom's spin.", "The dipolar part is summed over the spin density of the run without spin–orbit coupling. It leaves out each atom's field on itself, taking an atom to be all the points that lie nearest to it.", "In its projected form, r²SCAN sees the spin density only along the direction that is being tested, so a tilt of the spins away from that direction has no exchange field.", "The finest k-mesh has 5,832 points. The directions' energies are summed on it by tetrahedra, which have no smearing but converge more slowly with the k-mesh. The density, the spin and orbital moments and the elements' shares have a Gaussian smearing of 0.1 eV. The PAW data and the cutoff, of 561 eV, are the defaults of the DFT code."]}, "run_times": {"this_property": ["r²SCAN single point (16 atoms, 216 k-points, spin-polarised): 58 s on 8 vCPUs (Intel Xeon).", "NumPy and SciPy, dipolar sum over the spin density: 8 s on 8 vCPUs (Intel Xeon).", "r²SCAN single point with force-theorem magnetic anisotropy, continued from the converged state, 2 runs (16 atoms, 216 k-points, spin-polarised): 13 min (1,728-point k-mesh for the non-self-consistent bands) and 27 min (5,832-point k-mesh for the non-self-consistent bands) on 8 vCPUs (Intel Xeon).", "Together these used 5.5 vCPU-hours."]}}